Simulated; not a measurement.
{"formula": "CaCu3O4", "space_group": "Cmmm", "property": "effective masses", "method": {"name": "r²SCAN without spin–orbit coupling or phonons, as the bare bands' conductivity masses, averaged over each edge's carriers at 300 K", "program": "The DFT code and BoltzTraP2 26.3.1", "known_error": "We have no test on magnets, whose masses depend strongly on the functional."}, "notes": ["A carrier's mass is the harmonic mean over directions.", "The distance to the next band is the least at one k-point, among the states within 0.1 eV of the edge.", "The moments are held in their order, which a real crystal may have lost at 300 K. Another order, even of nearly the same energy, can halve or double a heavy mass.", "Values are capped at 50 mₑ. A heavier mass is only rough, and the interpolation's noise can make it far too light.", "The remaining notes are on the crystal's structure and ground state.", "r²SCAN can choose the wrong magnetic order, or give one to a crystal that really has none."], "caution": "Some of these results are doubtful; see the notes after them.", "values": {"electron_mass_mₑ": 1.2, "electron_masses_by_direction_mₑ": {"along a": 0.66, "along b": 1.1, "along c": 21}, "electron_density_of_states_mass_mₑ": 3.5, "effective_density_of_conduction_states_at_300_K_per_cm3": 1.6e+20, "distance_to_the_next_conduction_band_of_its_spin_eV": 0.0, "hole_mass_mₑ": 0.93, "hole_masses_by_direction_mₑ": {"along a": 0.61, "along b": 0.63, "along c": "over 50"}, "hole_density_of_states_mass_mₑ": 3.8, "effective_density_of_valence_states_at_300_K_per_cm3": 1.9e+20, "distance_to_the_next_valence_band_of_its_spin_eV": 0.34}, "structure": {"cell": {"a": 5.421, "b": 10.829, "c": 3.271}, "sites": [["Ca", "2a", 0, 0, 0], ["Cu", "2c", 0.5, 0, 0.5], ["Cu", "4j", 0, 0.2505, 0.5], ["O", "8q", 0.2468, 0.1237, 0.5]], "relaxed_in": "r²SCAN", "starting_structure": "a calculated one from the Alexandria database"}, "ground_state": {"method": "r²SCAN", "program": "dft", "energy_above_hull_meV_per_atom": 67, "magnetic_order": "antiferromagnetic"}, "notes_on_the_results": {"notes": ["Holes: 0.61 mₑ along a, 0.63 along b and 2300 along c, with a harmonic mean of 0.93. Their density-of-states mass, with all bands and valleys, is 3.80 mₑ. At the edge's own wavevector, the next band of its spin lies 0.65 eV lower. Among the states within 0.1 eV of the edge, that vertical distance falls to about 0.34 eV.", "The gap of these bands, 0.65 eV, is well under HSE06's, 2.89, but HSE06 can overstate the gaps of such compounds, so either may be the nearer.", "The magnetic cell is twice as large as the crystal's primitive cell. That folds the bands, so the next band can be the same one, brought from another wavevector.", "The remaining notes are on the crystal's structure and ground state.", "The crystal lies 67 meV per atom above another structure of this formula, one from the Materials Project in space group Pm-3n.", "Without a U, the gap in r²SCAN of a compound with moments on an open d shell can be several times too narrow."]}, "run_times": {"this_property": ["r²SCAN single point with band energies, 7 runs (16 atoms, 240 k-points, spin-polarised): from 13 s (bands at 2 k-points) to 46 s (bands at 283 k-points) on 16 vCPUs (AMD EPYC), summing to 3.2 min.", "BoltzTraP2, band interpolation and Boltzmann transport (16 atoms, 10 bands, 829 irreducible k-points): 36 s on 4 vCPUs (AMD EPYC).", "Together these used 54 vCPU-minutes."]}}